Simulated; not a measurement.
{"formula": "Hf3TiO8", "space_group": "I-42m", "property": "point defect", "of": {"defect": "interstitial H"}, "method": {"name": "r²SCAN supercell at one k-point, searched from several starting structures in PBEsol, corrected for its size, and set against HSE06's band edges", "program": "VASP 6.6.1, with our DFT code for the band edges and the permittivity, and pydefect 0.10.1 for the correction", "known_error": "This sort of defect wasn't checked systematically, but donors' levels deeper than 0.1 eV were 0.4 eV from measured ones on average, and anion vacancies' 0.6 eV; formation energies were 0.5 eV off for Schottky and Frenkel pairs, nearly all in halides, and a like calculation of neutral oxygen vacancies was 0.8 eV off."}, "notes": ["Charges from +1 to −3 were calculated, in a supercell of 60 atoms whose images lie 9.5 Å apart. There, at one mean-value k-point, away from Γ, VASP relaxed 17 defect structures with PBEsol, and then, with r²SCAN, the best at each charge that the defect held. A relaxation stops, often at its first step in the second functional, once it is predicted to gain under 4 meV more in the first or 8 meV in the second, and that gain is counted. One that runs out of steps may have up to 50 meV left. The size correction (after Kumagai and Oba) uses a static permittivity of 17 to 56 by axis.", "Only its likeliest places were calculated, so a lower one may have been missed. Only the nearest neighbours are listed, so longer bonds may be left out.", "The remaining notes are on the crystal's structure and ground state.", "In a wide-gap oxide of Ti, V, Nb, Ta, Mo or W, the gap in r²SCAN is typically 0 to 15% below the measured edge of absorption, by our tests."], "caution": "Some of these results are doubtful; see the notes after them.", "values": {"stable_charges": null, "transition_levels": null, "formation_energy_with_fermi_level_at_valence_band_top_eV": null, "formation_energy_with_fermi_level_in_mid_gap_eV": null}, "structure": {"cell": {"a": 5.012, "c": 10.408}, "sites": [["Hf", "2a", 0, 0, 0], ["Hf", "4d", 0, 0.5, 0.25], ["Ti", "2b", 0, 0, 0.5], ["O", "8i", 0.208, 0.208, 0.1572], ["O", "8i", 0.2238, 0.2238, 0.4084]], "relaxed_in": "r²SCAN", "starting_structure": "an ordered model of a disordered alloy, made by putting other elements into a structure from the Materials Project or the Crystallography Open Database and relaxing it with the learned potential PET-OMat"}, "ground_state": {"method": "r²SCAN", "program": "our DFT code", "energy_above_hull_meV_per_atom": 35, "magnetic_order": "none"}, "notes_on_the_results": {"notes": ["The band edges are HSE06's, by our DFT code, 5.2 eV apart. Aligned by the mean electrostatic potential, HSE06's valence-band top lies 0.67 eV below r²SCAN's, and its conduction-band bottom 0.64 eV above r²SCAN's, whose gap is 3.84 eV with the supercell's settings. These values leave out spin–orbit coupling, which hardly changes the ground state's gap. Unless it is said below, a deep level stays put while those edges move, so its depth changes by that edge's shift.", "The defect's levels aren't settled, since at a charge of −3 a run didn't finish or didn't settle.", "The study goes on without counting those runs of the defect, so none of the numbers below is settled. That leaves no calculated state at a charge of −3, though one there may be stable. It may lie far lower, so any formation energy below may be far too high, and any charge beyond those that were calculated is a guess. As the Fermi level rises through the gap, the defect's charge goes from +1 to −1. (+1/−1) lies 4.02 eV above the valence-band top and 1.14 eV below the conduction-band bottom. It takes more than one electron at once (negative U), and there the charge 0 lies 0.14 eV higher with its electron self-trapped (and its self-interaction taken out). A missing state could only deepen the donor level.", "At a charge of +1, it has 1 O at 0.99 Å. At a charge of −1, it has 2 Hf at 1.97 Å and 6 O at 2.13 to 2.28 Å.", "Formation energy, not settled: 0.87 eV with the Fermi level in mid-gap (−1.71 eV at the valence-band top and 1.17 eV at the conduction-band bottom), under the conditions of growth that favour the defect most, with a chemical potential, counted from the element at 0 K, of −0.71 eV for H, in equilibrium with H₂ gas at 1000 K and 1 bar. Steam and other gaseous compounds are counted only as solids at 0 K, so in a crystal that hydrogen reduces easily the true energy is higher. Where the energy is below zero, the defect would form until it had moved the Fermi level. From H₂ gas at 1000 K and 1 bar, whatever else that would form, H⁺ costs −1.71 eV with the Fermi level at the valence-band top.", "At a charge of 0 the defect can capture a hole from the valence-band top, which frees 4.15 eV. Its luminescence isn't settled, since its levels aren't, so these numbers are only for information. The atoms then move, by 2.1 amu^½ Å in mass-weighted distance, and give 0.91 eV to phonons, so the emission peaks at 3.25 eV. Of that relaxation, 0.33 eV is the correction for the cell's size, mostly for the ions' polarisation beyond it. The motion and its forces are only those within the cell. By the forces that set off that motion, the phonons' mean energy is 73 meV, and so the Huang–Rhys factor is 12. That makes the band 0.60 eV wide at half its height in the cold, and 0.64 eV at 300 K. The two states' parabolas cross 2.9 eV up, which is the classical barrier to capture without light. Any error in HSE06's gap passes into these energies. This capture is at the level (+1/0), 4.15 eV above the valence-band top and 1.00 eV below the conduction-band bottom. That isn't among the levels above, since the state at a charge of 0 misses being stable by 0.14 eV where it comes nearest. In that state the electron traps itself. 86% of its orbital is on one Ti. The Ti's 8 bonds to O, of 1.85 to 2.77 Å, change by between −0.04 and +0.10 Å.", "At a charge of −3 at least one starting structure didn't settle, or rearranged the whole cell, and is left out.", "These further numbers aren't settled. A state at a charge of −2 isn't counted, since this method can't put a further, loosely held electron on the same footing as the trapped first one. If it is counted, then by r²SCAN's own states, at +1, 0, −1 and −2, without the trapped one, (−1/−2) lies 0.95 eV below the conduction-band bottom."]}, "run_times": {"this_property": ["Our DFT code, HSE06 single point with band energies (12 atoms, 75 k-points, bands at 5 k-points): 58 s on 16 vCPUs (AMD EPYC).", "Our DFT code, r²SCAN single point with band energies (12 atoms, 147 k-points, bands at 4 k-points): 11 s on 4 vCPUs (AMD EPYC).", "Our DFT code, r²SCAN DFPT Γ-point phonons, permittivity and Born charges with their ground state (12 atoms, 75 k-points, 75-point k-mesh for the density and further k-points of its own for the field's response): 20 s on 16 vCPUs (AMD EPYC).", "Our DFT code, r²SCAN DFPT Γ-point phonons with their ground state (12 atoms, 288 k-points): 49 s on 16 vCPUs (AMD EPYC).", "pydefect, finite-size charge corrections, 22 runs: 2 to 3 s each on 4 vCPUs, summing to 45 s.", "Its runs, timed or not, include those on the perfect crystal, and any on an element, but not those behind its hull of competing phases."]}}